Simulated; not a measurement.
{"step": "Ru(EtCp)(dmpd)* → Ru(CH3C(CH)CHC(CH2)CH3)(EtCp)* + H*", "covered_by": "O*, 8 in the cell, or 5.0 a nm²", "abbreviations": {"dmpd": "2,4-dimethylpentadienyl, C7H11", "EtCp": "ethylcyclopentadienyl, C7H9"}, "face": "Ru(0001)", "about": "Part of a network of reactions for the thermal atomic layer deposition of Ru on itself. The slab was cut from the crystal at rev-vdW-DF2's lattice (a = 2.711, c = 4.276 Å), and is 6.4 Å thick, with its lowest 50% of atoms held. In rev-vdW-DF2's tests of this slab with Cl, CO and an adatom, a finer k-mesh than the energies' moved an energy of adsorption by up to 0.01 eV (0.5%), a wider cell (where the site was the same) by 0.01 eV (0.6%), and more held layers by 0.07 eV (3.3%), where the percentages are of those energies' mean size.", "method": "Plane-wave PAW DFT in our DFT code. rev-vdW-DF2 made the structures and vibrations, from starts that learned potentials proposed, and r²SCAN+rVV10, optB88-vdW and RPBE are single points on those structures. optB88-vdW is close kin to rev-vdW-DF2, so their agreement shows little. RPBE has no dispersion, so it binds large fragments too weakly, to the slab and to each other. A star marks what is adsorbed. Energies are electronic, with no zero-point energy unless they say so. PET-MAD ran with D3 dispersion. The slab is Ru100, with its lowest 50 atoms held, in a cell of 1.59 nm² by 25 Å, with a dipole correction. Its k-mesh is 2×2 shifted for structures and 3×3 shifted for energies, which are extrapolated from a Gaussian smearing of 0.2 eV. Each energy had a search for lower electronic states. rev-vdW-DF2's also tested for a magnet, and the other methods have spin only where it found one. In a bond or a structure the slab's atoms are marked (s) and the layer's (l), and z is from the slab's highest atom under the layer alone. Atoms count as bonded within 1.22 times the sum of their covalent radii plus 0.1 Å, and hollows of different stacking aren't told apart. Wavenumbers are with the slab held still, so by the reduced mass the stretch of a bond to one of its atoms is too low, by up to about half where that atom is much the lighter. The layer is held still too, so the stretch of a heavy atom's bond to one of its light atoms can be several times too low. The layer's copies are spectators, and whatever the equation names is added to them. Every structure has that same count, which stay whole on the slab but are arranged anew, and its energy is taken against the layer alone, as its own search arranged it, which needn't be the lowest way. What is added can squeeze the spectators into the rest of a small cell, which can cost more than on a wide face at this coverage. Only a metal atom that is added, bare or in a complex, may bond to spectators, and not if one of its ligands is their like. Any other bond to one counts as another species, and so as another step. Whether such a layer would form, or last at a process's temperature, isn't tested here. Each reactant and product is at its lowest found, in a cell of its own with the whole layer. But Ru(EtCp)(dmpd)* was sought by landing the free molecule, so a lower form may lie behind a barrier. A path may pass through such a form, and the values still count from the given one.", "the_layer_alone_in_rev-vdW-DF2": {"copies_by_their_bonds": {"O to 3 Ru": 8}}, "search": "The learned potential PET-MAD began 18 scans and 40 guesses with the bonds half made, tried tops in 64 further arrangements of the spectators, and refined the lowest. DFT tried 3 of its lowest paths, and a lower one may exist. Moves between sites, of the spectators too, are taken to be faster than the step.", "known_errors": ["Against 15 barriers of small molecules on Ru, Rh, Ir and NiAl, derived from measurements (three are those of functionals that match molecular beams, one of them RPBE), the mean absolute error was 0.41 eV (46% of the mean size) in rev-vdW-DF2, 0.50 (55%) in r²SCAN+rVV10, 0.35 (39%) in optB88-vdW and 0.16 (18%) in RPBE. On average rev-vdW-DF2 put the 7 from the gas 0.56 eV (77%) too low, the 5 splittings on the surface 0.29 eV (31%) too low and the 3 recombinations 0.28 eV (22%) too high. In rev-vdW-DF2, 29 differences between them of over 0.2 eV (0.87 on average) were 58% off, and 86% had the right sign. So rev-vdW-DF2 missed our pass mark (0.2 eV and 25%, with differences under 50% off and 85% right in sign). RPBE met it. Trends between faces are barely tested. No measured case had a halogen, a precursor or a large ligand, or was on Mo or a silicide.", "In all 26 whole reactions that were checked against tabulated enthalpies (of metal halides, carbonyls and RuO₄), all four methods put the way from the gaseous precursor to the film too far uphill, by a mean 1.6 to 1.9 eV a molecule (47% to 57% of the mean size). Their spread doesn't show this error, and how it's shared among the steps is unknown.", "That check is of clean faces. Among spectators only two values were checked, water's binding among O on Ru and CO's barrier to burning among O on Rh (with 0.44 of a layer, against the measured 0.5), and the mean absolute error was 0.18 eV (20% of the mean size) in rev-vdW-DF2, 0.33 (37%) in r²SCAN+rVV10, 0.18 (21%) in optB88-vdW and 0.27 (30%) in RPBE. These are too few for a pass.", "A lower arrangement may exist. A fragment that is no step's reactant has seldom had such a start.", "Of 161 random states and tops on covered faces, a search twice as long from another seed found one lower by over 0.1 eV for 29 (18%), by 1.12 eV at most, and only a higher one for 25. It found one for 1 of the 2 that had none.", "In 14 random cases with no spin in the narrower cells, VASP's r²SCAN+rVV10 gave the saddles' heights over their two ends within 0.008 eV of this program's on average (1.0% of their mean size), and 0.04 eV at worst."], "outcome": "The top is a saddle that was converged on DFT's forces, with a negative curvature along its mode. DFT relaxations from its two sides gave the structures before and after it. Those could stop at 0.05 eV/Å, so either may be a shelf and no true minimum.", "top_above_the_reactants_eV": {"covered": {"rev-vdW-DF2": 0.6, "r²SCAN+rVV10": 0.49, "optB88-vdW": 0.83, "RPBE": 1.41, "range": "0.92 eV, 111% of their mean size (0.34 eV without RPBE)"}, "clean": {"rev-vdW-DF2": 0.38, "r²SCAN+rVV10": 0.36, "optB88-vdW": 0.55, "RPBE": 1.07}}, "top_above_the_free_molecule_eV": {"covered": {"rev-vdW-DF2": -0.95, "r²SCAN+rVV10": -1.4, "optB88-vdW": -0.9, "RPBE": 1.79, "range": "3.19 eV, 253% of their mean size (0.50 eV without RPBE)", "signs": "differ, but only by RPBE's"}, "clean": {"rev-vdW-DF2": -1.12, "r²SCAN+rVV10": -1.58, "optB88-vdW": -0.94, "RPBE": 1.69}}, "rise_of_the_top_from_the_clean_face_eV": {"rev-vdW-DF2": 0.16, "r²SCAN+rVV10": 0.18, "optB88-vdW": 0.04, "RPBE": 0.1, "range": "0.14 eV, 117% of their mean size (0.14 eV without RPBE)", "signs": "agree"}, "rates": {"about": "By transition-state theory, at kT/h over the highest in free energy of the top and the two sides, with no tunnelling, diffusion or count of equivalent paths. Where two fragments meet, a constant is per site, and is to be multiplied by both coverages. The adsorbate's atoms vibrate harmonically on a rigid slab, with imaginary modes and those under 50 cm⁻¹ raised to that, which understates the entropy of what is loosely bound. They leave out the layer's own vibrations and the entropy of its arrangements. The products apart have no energy here, so no rise to them is counted.", "°C": [200, 300, 400], "forward": {"rev-vdW-DF2_zero_point_change_to_the_top_eV": -0.22, "rev-vdW-DF2_prefactor_over_the_top_at_300_°C_per_s": "3.1e+12", "log10_rate_constant_per_s": {"rev-vdW-DF2": [8.4, 9.2, 9.8], "r²SCAN+rVV10": [9.5, 10.1, 10.5], "optB88-vdW": [5.9, 7.1, 8.0], "RPBE": [-0.2, 2.1, 3.7], "range": [9.7, 8.0, 6.8], "range_without_RPBE": [3.6, 3.0, 2.5]}}, "from_the_gas": {"about": "Of an ideal gas that is trapped at every collision, and then either leaves or takes this step, on 15 sites a nm². It assumes a free way to where the path begins, which may be a ready hole in the layer, so the real chance may be orders of magnitude lower.", "collisions_per_site_and_s_at_10_Pa": [4700.0, 4300.0, 4000.0], "log10_chance_per_collision_if_the_way_in_is_free": {"rev-vdW-DF2": [0.0, 0.0, 0.0], "r²SCAN+rVV10": [0.0, 0.0, 0.0], "optB88-vdW": [0.0, 0.0, 0.0], "RPBE": [-22.3, -19.1, -16.9], "range": [22.3, 19.1, 16.9], "range_without_RPBE": [0.0, 0.0, 0.0]}}}, "in_rev-vdW-DF2": {"apart": {"Ru(EtCp)(dmpd)*": "H to 1 Ru (×2)"}, "along_the_path": {"before": {"eV_against_the_top_on_the_structures_mesh": -0.51, "parting_C2–H3_Å": 1.12, "bonded": "H to 1 Ru; C to 1 Ru (×2)"}, "top": {"eV_against_the_top_on_the_structures_mesh": 0.0, "parting_C2–H3_Å": 1.54, "bonded": "C to 1 Ru (×3); H to 1 Ru"}, "after": {"eV_against_the_top_on_the_structures_mesh": -0.63, "parting_C2–H3_Å": 2.66, "bonded": "C to 2 Ru; H to 3 Ru; C to 1 Ru (×3)"}}, "at_the_top": {"bonds_to_the_slab_Å": {"C2–Ru(s)": [2.22], "H3–Ru(s)": [1.71], "C10–Ru(s)": [2.48], "C13–Ru(s)": [2.2]}, "own_bonds_Å": {"Ru1–C2": 2.18, "Ru1–C5": 2.16, "C2–C5": 1.44, "C5–C6": 1.51, "Ru1–C10": 2.29, "C5–C10": 1.46, "Ru1–C12": 2.22, "C10–C12": 1.45, "Ru1–C13": 2.28, "C12–C13": 1.45, "Ru1–H15": 2.01, "C12–C16": 1.5, "C20–C24": 1.53, "Ru1–C27": 2.18, "C24–C27": 1.5, "Ru1–C28": 2.21, "C27–C28": 1.44, "Ru1–C30": 2.25, "C28–C30": 1.42, "Ru1–C32": 2.19, "C30–C32": 1.43, "Ru1–C34": 2.15, "C27–C34": 1.44, "C32–C34": 1.44}, "bader_charge_e": 0.1, "bader_charges_e": {"Ru1": 0.69, "C2": -0.3, "C5": -0.08, "C6": 0.01, "C10": -0.16, "C12": -0.1, "C13": -0.26, "C16": 0.01, "C20": 0.03, "C24": 0.07, "C27": -0.08, "C28": -0.1, "C30": -0.09, "C32": -0.1, "C34": -0.11}, "work_function_eV": {"the_layer_alone": 5.69, "with_it": 3.96}, "wavenumbers_cm-1": "1005i 37 40 48 59 61 78 99 108 115 130 142 155 179 210 229 256 269 277 324 351 358 369 391 393 409 429 433 451 456 494 569 575 585 609 620 693 763 796 812 829 833 867 869 876 885 892 903 910 963 965 977 987 992 1012 1023 1032 1038 1046 1057 1128 1179 1189 1217 1244 1246 1281 1293 1305 1339 1341 1351 1357 1363 1365 1383 1388 1397 1412 1414 1418 1420 1431 1445 1451 1593 2602 2671 2807 2905 2921 2946 2965 2967 2989 3013 3014 3025 3043 3045 3051 3122 3128 3137 3148", "to_the_nearest_spectators_Å": ["H4–O(l) 2.47", "H14–O(l) 2.52", "H11–O(l) 2.81"], "structure_Å": "Ru1 0.00 0.00 3.74; C2 -1.48 -0.12 2.13; H3 -0.99 -1.31 1.29; H4 -2.43 -0.54 2.46; C5 -1.27 1.25 2.52; C6 -2.40 2.07 3.09; H7 -3.16 1.42 3.55; H8 -2.92 2.64 2.29; H9 -2.05 2.80 3.83; C10 0.03 1.88 2.43; H11 0.07 2.91 2.81; C12 1.32 1.21 2.42; C13 1.55 -0.18 2.08; H14 2.50 -0.58 2.45; H15 0.70 -0.92 2.10; C16 2.53 2.03 2.79; H17 3.15 1.48 3.52; H18 2.27 3.02 3.17; H19 3.23 2.20 1.93; C20 0.29 -3.83 3.70; H21 1.20 -4.01 4.30; H22 0.58 -3.26 2.80; H23 -0.08 -4.81 3.36; C24 -0.79 -3.10 4.50; H25 -1.71 -3.01 3.89; H26 -1.07 -3.71 5.38; C27 -0.39 -1.74 4.98; C28 0.94 -1.27 5.29; H29 1.85 -1.82 5.10; C30 0.87 0.05 5.81; H31 1.71 0.67 6.12; C32 -0.51 0.44 5.82; H33 -0.91 1.40 6.16; C34 -1.29 -0.66 5.33; H35 -2.37 -0.69 5.23; Ru(s) -1.24 -0.31 -0.07; Ru(s) 0.10 2.01 -0.05; Ru(s) 1.45 -0.32 -0.11; O(l) -3.98 -1.90 1.11; O(l) 4.21 -1.91 1.16; O(l) 0.01 5.18 1.16"}}, "notes": ["In RPBE the reactant lies above the free molecule at this structure, so barriers and rates from that state mean little there."], "doubts": ["The barrier to getting through the layer from the gas has no estimate here, and may be what limits this step."], "run_times": ["a search for a fragment's layers with the learned potential PET-MAD (137 atoms): 3,325 s on 16 vCPUs (AMD EPYC).", "anneals by molecular dynamics, and relaxations with a learned potential, and not DFT (108 atoms): 91 s on one shared H100.", "relaxations with a learned potential, and not DFT (108 atoms): 1 s on one shared H100.", "rev-vdW-DF2 relaxation of a slab in our DFT code, 4 runs (108 atoms): 76 to 169 s each on 16 vCPUs (AMD EPYC).", "rev-vdW-DF2 single point on a slab in our DFT code, with a search for lower electronic states, 4 runs (108 to 143 atoms): 48 to 998 s each on 16 vCPUs (AMD EPYC).", "a search for a fragment's poses with the learned potential PET-MAD (135 atoms): 786 s on 16 vCPUs (AMD EPYC).", "a search for a step's saddles with the learned potential PET-MAD, 2 runs (135 to 143 atoms): 1,687 to 1,940 s each on 16 vCPUs (AMD EPYC).", "a search for a fragment's poses among spectators with the learned potential PET-MAD (143 atoms): 370 s on 16 vCPUs (AMD EPYC).", "rev-vdW-DF2 search for a saddle and its ends in our DFT code, with the learned potential PET-MAD choosing the steps (143 atoms): 3,008 s on 16 vCPUs (AMD EPYC).", "r²SCAN+rVV10 single point on a slab in our DFT code, with a search for lower electronic states, 2 runs (108 to 143 atoms): 403 to 560 s each on 16 vCPUs (AMD EPYC).", "optB88-vdW single point on a slab in our DFT code, with a search for lower electronic states, 2 runs (108 to 143 atoms): 111 to 182 s each on 16 vCPUs (AMD EPYC).", "RPBE single point on a slab in our DFT code, with a search for lower electronic states, 2 runs (108 to 143 atoms): 74 to 160 s each on 16 vCPUs (AMD EPYC).", "rev-vdW-DF2 force constants of an adsorbate by finite differences in our DFT code, 6 runs (143 atoms): 1,460 to 1,969 s each on 16 vCPUs (AMD EPYC)."]}